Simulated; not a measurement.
{"material": "amorphous SiO₂/largely crystalline HfO₂ with an oxide layer of 50% Tc and 50% Yb", "family": "dipole layers between amorphous silica and largely crystalline hafnia", "design": {"dopant": "Tc", "codopant": "Yb", "share": 50}, "added_cations_1e14_per_cm2": {"Tc": 3.63, "Yb": 3.63}, "method": "Learned potentials made this structure. NEP89 quenched the two films, and PET-MAD relaxed them, and then, with every mass set to 25 u, melted the middle of the stack at 5000 K, held it at 3200 K for 4.5 ps, cooled it to 1400 K in 9 ps and then to 100 K, and relaxed it. r²SCAN in VASP at 420 eV (PAW, Γ point, dipole correction) then relaxed it for up to 12 steps, towards 0.12 eV/Å. Atoms tagged 0 stayed where the potentials put them, and those tagged 2 moved as one body. A threshold shift is the vacuum step of a blank, which is the same stack with a layer of HfO₂, less this stack's. The learned potential is poor for open 4f shells, so it melted Lu in place of Yb, and only the DFT relaxation tells the two apart. There Yb is trivalent, with its 4f electrons held in the core, so their levels are left out of the gap. In trials with Tc alone, no chain of bonds joined the silica to the hafnia in 8 of 11 cells. The shift of such a cell is that of two separate faces with the oxide between them, and not of a bonded gate stack. Our DFT code has no PAW file of Eu, Gd or Yb with 4f in the core, so VASP calculated these cells. The undoped ones are our DFT code's.", "check_against_measurements": "This method missed its check: for six elements, differences between mean shifts were 0.32 V off, where 0.25 was allowed and predicting no change gives 0.44. That supports a large change's direction, and not its size. The other quantities are unchecked. No measured shift was compared for Tc. No measured shift was compared for Yb.", "limits": "There is no silicon channel, gate metal or fixed charge, and the layer was put at the interface by hand. The potentials have no explicit long-range electrostatics. PET-MAD's energies favour large dipoles more than r²SCAN's do, so it probably exaggerates differences between layers. The slab's free faces can set its gap. The melt's height is fixed by an assumed volume for each oxide, which the added thickness mostly repeats.", "note": "This is one small glass. Its step scatters from glass to glass by 0.6 to 1.2 V, depending on the layer, so only the mean of many is a prediction. A state's shares are of its weight inside VASP's PAW spheres, and another division would give other shares.", "zero_of_the_shifts": "The blank only adds HfO₂ to HfO₂, which should shift nothing, yet its vacuum step lies 0.26 ± 0.05 V from that of the stack with no layer, for an unknown cause. So the zero of these shifts is unsure by about that much, and those from the blank were mostly more negative than the measured ones.", "r2SCAN": {"vacuum_step_hafnia_less_silica_eV": -2.126, "slab_gap_eV": 0.298, "highest_filled_state_shares": {"Si": 0.01, "O": 0.95, "Hf": 0.0, "Tc": 0.02, "Yb": 0.02}, "lowest_empty_state_shares": {"Si": 0.0, "O": 0.38, "Hf": 0.04, "Tc": 0.58, "Yb": 0.0}, "threshold_shift_V": 0.582, "largest_force_left_eV_per_angstrom": 0.453, "dopants": {"Tc": {"effective_coordination_number": 4.04, "oxygen_bond_angstrom": 1.724, "share_of_its_oxygens_on_Si": 0.12, "share_of_its_oxygens_on_Hf": 0.59}, "Yb": {"effective_coordination_number": 4.39, "oxygen_bond_angstrom": 2.159, "share_of_its_oxygens_on_Si": 0.47, "share_of_its_oxygens_on_Hf": 0.53}}, "Si_O_Si_bridges": 42, "oxygens_on_one_Si": 12, "O_O_bonds": 0}, "structure_from_the_learned_potentials": {"cell_angstrom": [10.5, 10.5, 31.0], "elements": "Si O Si Si Si O O O O Si O O Si O O O O O Si O O Si O O Si Si O Si O Si O O O O Si O O Si O Si O O O Si Si O Si Si Si O Si O O O Si O O O O O O O O Si O O O O O Si O O Hf O Hf O O O O O O Hf O O O Hf Hf O Hf O O Hf Hf Hf O O Hf O Hf O O Hf Hf Hf O Hf O O O Hf O O Hf Hf Hf O O O O O O Hf O O Hf O O O O O O O O O O Hf O O Hf Hf O O O O Tc O O Yb O O O O O O O Tc O O O O O O Tc O Yb O Tc O Yb O Yb O", "tags": "0000100111000100000111001101100111011011100001101100001110011011110010002212121222122121222221112111211221222211221221211221112222211111121111111111111111111111111111111111", "positions_angstrom": [[8.664, 9.329, 6.393], [10.185, 8.838, 6.332], [7.684, 6.596, 6.246], [7.259, 2.282, 8.672], [6.904, 2.12, 12.886], [2.057, 10.131, 6.314], [5.978, 1.662, 7.879], [2.288, 5.863, 11.412], [6.15, 9.14, 12.183], [2.738, 2.311, 9.305], [9.453, 3.037, 5.4], [3.985, 9.291, 7.79], [4.941, 5.082, 6.42], [10.1, 10.166, 9.762], [10.035, 4.465, 7.649], [1.264, 8.725, 8.378], [8.048, 9.364, 7.913], [1.68, 3.224, 8.446], [7.469, 8.053, 8.713], [3.849, 0.133, 12.283], [3.632, 7.464, 9.901], [7.502, 5.849, 15.707], [6.226, 5.941, 5.903], [8.746, 0.332, 5.783], [5.187, 4.318, 9.34], [3.798, 6.369, 11.092], [8.416, 2.32, 7.557], [9.108, 0.608, 10.682], [4.103, 3.147, 9.46], [5.539, 1.998, 6.333], [4.389, 0.881, 6.062], [7.964, 7.416, 12.746], [0.376, 7.634, 10.622], [7.898, 1.262, 9.77], [3.386, 0.126, 7.104], [2.322, 1.778, 10.772], [0.324, 5.042, 10.011], [2.026, 5.938, 6.267], [3.718, 4.053, 14.269], [5.258, 10.334, 11.554], [6.699, 3.686, 9.298], [6.88, 1.986, 5.41], [7.811, 8.13, 5.645], [4.512, 8.522, 9.091], [0.859, 4.606, 8.563], [7.037, 3.643, 12.446], [2.325, 0.424, 11.738], [1.22, 8.806, 6.757], [0.693, 6.128, 11.16], [4.907, 5.28, 10.605], [9.922, 4.499, 6.02], [8.8, 5.603, 5.624], [1.813, 5.718, 7.868], [5.887, 7.891, 8.572], [7.652, 8.636, 11.781], [10.33, 5.753, 12.499], [6.114, 1.213, 11.784], [4.932, 5.23, 8.023], [3.539, 5.602, 5.801], [1.984, 9.674, 10.744], [4.808, 3.041, 16.602], [0.9, 5.006, 5.503], [4.936, 9.812, 10.054], [0.773, 9.048, 9.886], [7.82, 8.031, 10.261], [8.553, 9.986, 11.768], [4.967, 3.49, 6.109], [1.839, 7.519, 6.014], [8.807, 5.267, 14.969], [8.409, 1.913, 5.986], [7.998, 6.759, 7.861], [3.024, 1.074, 8.347], [6.259, 5.339, 24.075], [7.37, 3.589, 23.784], [4.989, 3.672, 21.274], [10.092, 0.087, 23.587], [6.083, 7.585, 19.644], [7.701, 1.84, 25.598], [0.693, 4.697, 19.501], [4.892, 1.836, 25.55], [10.091, 3.582, 23.582], [3.594, 0.086, 25.173], [0.388, 6.866, 16.407], [2.122, 0.086, 23.781], [7.372, 0.091, 23.785], [4.385, 6.144, 14.339], [1.007, 1.836, 24.063], [0.812, 5.429, 21.954], [1.009, 8.836, 24.066], [2.45, 8.837, 25.596], [2.45, 1.839, 25.589], [8.847, 3.586, 25.171], [1.009, 5.335, 24.064], [1.168, 3.577, 21.231], [5.575, 2.029, 14.14], [7.019, 5.604, 17.207], [6.26, 8.84, 24.073], [5.742, 1.845, 21.848], [0.036, 7.193, 21.311], [3.037, 1.381, 15.317], [4.843, 0.089, 23.59], [1.915, 0.265, 17.037], [5.365, 6.287, 18.238], [8.846, 0.089, 25.173], [7.703, 5.337, 25.6], [2.504, 8.521, 19.596], [10.144, 1.837, 25.543], [4.893, 5.338, 25.549], [2.121, 7.086, 23.782], [6.256, 1.84, 24.074], [5.703, 8.551, 17.29], [3.086, 3.531, 21.088], [3.595, 7.085, 25.174], [3.592, 3.586, 25.173], [0.297, 0.338, 20.72], [10.09, 7.085, 23.582], [4.893, 8.836, 25.546], [3.324, 7.512, 21.134], [2.45, 5.336, 25.595], [9.782, 3.468, 17.333], [2.438, 6.419, 14.782], [8.849, 7.087, 25.174], [7.703, 8.843, 25.6], [3.384, 10.221, 20.463], [4.951, 0.03, 21.517], [3.471, 7.063, 18.566], [4.842, 7.087, 23.59], [10.145, 5.334, 25.539], [4.842, 3.587, 23.591], [2.122, 3.588, 23.778], [10.145, 8.832, 25.542], [8.94, 10.407, 20.551], [8.684, 7.438, 20.893], [0.862, 9.004, 21.693], [6.034, 8.858, 21.874], [5.153, 6.98, 21.357], [1.752, 4.72, 17.201], [7.371, 7.09, 23.79], [7.736, 8.894, 19.955], [2.369, 6.716, 16.814], [6.132, 10.495, 19.69], [0.408, 2.341, 19.714], [5.996, 5.268, 22.033], [0.271, 10.36, 16.245], [0.738, 3.547, 18.123], [4.996, 5.192, 19.825], [0.73, 7.565, 19.422], [10.23, 1.666, 13.541], [0.985, 1.731, 22.006], [1.814, 2.194, 17.665], [2.278, 8.766, 17.268], [6.882, 10.24, 15.395], [5.3, 2.593, 19.373], [8.39, 8.783, 18.185], [6.374, 5.582, 14.557], [6.417, 8.686, 15.742], [9.816, 1.779, 11.484], [4.373, 6.108, 16.425], [4.216, 0.522, 17.642], [1.389, 0.523, 13.004], [0.488, 3.384, 14.356], [6.924, 1.393, 17.421], [5.616, 1.177, 18.425], [7.807, 7.552, 15.656], [8.126, 5.376, 12.884], [4.383, 6.828, 12.51], [4.232, 2.603, 15.077], [5.167, 8.182, 14.668], [0.461, 5.363, 14.581], [1.118, 10.208, 18.948], [10.317, 8.587, 17.458], [8.094, 1.557, 13.749]]}, "structure_after_r2SCAN": {"cell_angstrom": [10.5, 10.5, 31.0], "elements": "Si O Si Si Si O O O O Si O O Si O O O O O Si O O Si O O Si Si O Si O Si O O O O Si O O Si O Si O O O Si Si O Si Si Si O Si O O O Si O O O O O O O O Si O O O O O Si O O Hf O Hf O O O O O O Hf O O O Hf Hf O Hf O O Hf Hf Hf O O Hf O Hf O O Hf Hf Hf O Hf O O O Hf O O Hf Hf Hf O O O O O O Hf O O Hf O O O O O O O O O O Hf O O Hf Hf O O O O Tc O O Yb O O O O O O O Tc O O O O O O Tc O Yb O Tc O Yb O Yb O", "tags": "0000100111000100000111001101100111011011100001101100001110011011110010002212121222122121222221112111211221222211221221211221112222211111121111111111111111111111111111111111", "positions_angstrom": [[8.664, 9.329, 6.393], [10.185, 8.838, 6.332], [7.684, 6.596, 6.246], [7.259, 2.282, 8.672], [6.876, 2.266, 12.749], [2.057, 10.131, 6.314], [5.978, 1.662, 7.879], [2.289, 5.907, 11.43], [6.215, 9.289, 12.26], [2.745, 2.318, 9.292], [9.453, 3.037, 5.4], [3.985, 9.291, 7.79], [4.941, 5.082, 6.42], [10.145, 10.238, 9.756], [10.035, 4.465, 7.649], [1.264, 8.725, 8.378], [8.048, 9.364, 7.913], [1.68, 3.224, 8.446], [7.469, 8.053, 8.713], [3.853, 0.193, 12.309], [3.573, 7.449, 9.803], [7.364, 6.267, 15.53], [6.226, 5.941, 5.903], [8.746, 0.332, 5.783], [5.187, 4.319, 9.332], [3.78, 6.404, 11.017], [8.416, 2.32, 7.557], [9.157, 0.679, 10.674], [4.114, 3.141, 9.468], [5.539, 1.998, 6.333], [4.389, 0.881, 6.062], [8.03, 7.544, 12.748], [0.376, 7.68, 10.615], [7.915, 1.292, 9.787], [3.386, 0.126, 7.104], [2.326, 1.804, 10.769], [0.343, 5.07, 10.012], [2.026, 5.938, 6.267], [3.562, 4.378, 14.077], [5.252, 10.395, 11.56], [6.702, 3.692, 9.294], [6.88, 1.986, 5.41], [7.811, 8.13, 5.645], [4.512, 8.522, 9.091], [0.859, 4.606, 8.563], [7.057, 3.778, 12.306], [2.324, 0.478, 11.755], [1.22, 8.806, 6.757], [0.698, 6.176, 11.14], [4.879, 5.284, 10.598], [9.922, 4.499, 6.02], [8.8, 5.603, 5.624], [1.813, 5.718, 7.868], [5.887, 7.891, 8.572], [7.688, 8.744, 11.774], [10.324, 5.836, 12.478], [6.078, 1.315, 11.699], [4.932, 5.23, 8.023], [3.539, 5.602, 5.801], [1.978, 9.702, 10.796], [4.828, 3.452, 16.349], [0.9, 5.006, 5.503], [4.934, 9.771, 10.104], [0.794, 9.092, 9.88], [7.795, 8.101, 10.272], [8.617, 10.066, 11.774], [4.967, 3.49, 6.109], [1.839, 7.519, 6.014], [8.722, 5.675, 14.911], [8.409, 1.913, 5.986], [7.998, 6.759, 7.861], [3.024, 1.074, 8.347], [6.207, 5.938, 23.832], [7.318, 4.188, 23.542], [4.956, 4.251, 21.084], [10.04, 0.685, 23.344], [5.982, 8.149, 19.438], [7.649, 2.439, 25.356], [0.884, 5.206, 19.206], [4.84, 2.435, 25.308], [10.039, 4.181, 23.34], [3.542, 0.685, 24.931], [0.304, 7.41, 16.297], [2.07, 0.684, 23.539], [7.32, 0.69, 23.542], [4.246, 6.425, 14.197], [0.955, 2.435, 23.821], [0.732, 5.994, 21.694], [0.957, 9.435, 23.824], [2.398, 9.436, 25.353], [2.398, 2.438, 25.347], [8.794, 4.185, 24.929], [0.957, 5.934, 23.822], [1.146, 4.131, 21.017], [5.477, 2.369, 13.918], [6.903, 6.131, 17.055], [6.208, 9.439, 23.83], [5.717, 2.422, 21.605], [-0.042, 7.778, 21.136], [2.977, 1.76, 15.165], [4.791, 0.688, 23.348], [1.867, 0.75, 16.822], [5.243, 6.821, 18.048], [8.794, 0.687, 24.931], [7.651, 5.936, 25.358], [2.442, 9.041, 19.405], [10.092, 2.436, 25.3], [4.841, 5.936, 25.306], [2.069, 7.685, 23.54], [6.204, 2.438, 23.831], [5.511, 8.918, 17.073], [3.063, 4.048, 20.905], [3.543, 7.684, 24.932], [3.54, 4.185, 24.931], [0.232, 0.904, 20.51], [10.037, 7.684, 23.34], [4.841, 9.435, 25.303], [3.269, 8.059, 20.919], [2.398, 5.935, 25.352], [9.696, 3.883, 17.259], [2.312, 6.789, 14.607], [8.797, 7.685, 24.932], [7.651, 9.441, 25.357], [3.419, 10.738, 20.18], [4.917, 0.604, 21.302], [3.314, 7.516, 18.367], [4.79, 7.686, 23.347], [10.092, 5.933, 25.297], [4.79, 4.185, 23.348], [2.07, 4.187, 23.535], [10.093, 9.43, 25.3], [8.897, 10.909, 20.313], [8.605, 7.968, 20.708], [0.832, 9.58, 21.484], [5.998, 9.447, 21.643], [5.099, 7.55, 21.148], [1.54, 5.171, 16.751], [7.319, 7.689, 23.547], [7.667, 9.406, 19.762], [2.272, 7.241, 16.59], [6.131, 11.084, 19.477], [0.316, 2.889, 19.535], [5.957, 5.86, 21.812], [0.204, 10.879, 16.054], [0.727, 4.021, 17.889], [4.922, 5.747, 19.648], [0.641, 8.127, 19.252], [10.193, 1.76, 13.586], [0.95, 2.297, 21.783], [1.815, 2.677, 17.508], [2.238, 9.285, 17.048], [6.419, 10.687, 15.207], [5.227, 3.141, 19.119], [8.28, 9.247, 17.988], [6.246, 5.869, 14.412], [6.102, 9.083, 15.478], [9.828, 1.855, 11.512], [4.252, 6.492, 16.27], [4.251, 1.022, 17.429], [1.391, 0.652, 13.026], [0.348, 3.558, 14.392], [6.915, 1.936, 17.222], [5.605, 1.728, 18.218], [7.508, 8.007, 15.364], [8.134, 5.519, 12.783], [4.406, 7.011, 12.36], [4.18, 2.963, 14.872], [4.798, 8.525, 14.505], [0.387, 5.566, 14.594], [1.072, 10.737, 18.756], [10.224, 9.118, 17.344], [8.003, 1.714, 13.716]]}, "run_times": ["melt and quench of 2 cells with the learned potential PET-MAD, 64 runs (172 atoms): 3,918 to 6,129 s each on 4 vCPUs (AMD EPYC).", "r²SCAN relaxation in VASP, 125 runs (172 atoms): 1,512 to 23,569 s each on 16 vCPUs (AMD EPYC, Intel Xeon).", "HSE06 single point in VASP, 4 runs (172 atoms): 1,584 to 2,868 s each on 16 vCPUs (AMD EPYC).", "r²SCAN relaxation in VASP, with no result as it passed its time limit, 2 runs: 24,004 s each on 16 vCPUs (AMD EPYC)."]}